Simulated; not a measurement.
{"formula": "NaCaY(SO4)3", "space_group": "R3c", "property": "orbital make-up of the electronic states", "method": {"name": "r²SCAN, with Löwdin's projections of the states", "program": "our DFT code", "known_error": "In our tests on 61 crystals, our DFT code and VASP agreed within 0.05 eV on a centre and 1 point on a share nine times in ten, but another choice of orbitals often changes a share by 10 to 60% of itself, and typically moves a centre by 0.1 eV, or by 0.3 for an early metal's d and 0.7 for a metal's p."}, "notes": ["Our DFT code projects the states on free atoms' orbitals, made orthogonal by Löwdin's method, and our own script averages over energy, so counts and shares are approximate.", "A shell's centre is the mean energy of the middle 80% of its filled states, over all its element's atoms, and its marks are the means around their 10% and 90% points. Its count includes its share of the bonds, so a formally empty shell has one too.", "What a shell has below the lowest energy that is counted, as in the 2s bands of N, O and F, is left out, so its count can be short.", "Energies are from the valence-band top, and states are counted down to −12 eV. A shell may have gaps between its marks, so its centre is a mean and needn't be a level. Weight in a distant band can pull a mark far out, and the centre too.", "The shares of the highest filled and the lowest empty state are means over any states that are degenerate with them. Those within 0.3 eV can differ, since a flatter band nearby can outweigh that state.", "The rest of the states lies in shells that aren't named, such as most elements' outer s, or in no orbital, as between the atoms. At the lowest empty state it is so large that the named shells are a poor description. Most metals' empty p shells aren't projected on, so their neighbours' counts and shares take in part of that weight.", "The empty d shell of Ca is projected on for the shares, and not for the counts.", "The d shells of Ca and Y are wide enough to take in part of the neighbours' states, so their weight in the filled states can be too high.", "The remaining notes are on the crystal's structure and ground state.", "The gap in r²SCAN is typically 20 to 30% too narrow, by our tests."], "values": {"filled_shells": {"Y 4d": {"electrons_per_atom": 1.1, "centre_eV": -4.14, "lower_mark_eV": -8.4, "upper_mark_eV": -0.7}, "S 3p": {"electrons_per_atom": 1.2, "centre_eV": -6.06, "lower_mark_eV": -6.6, "upper_mark_eV": -3.9}, "O 2p": {"electrons_per_atom": 4.9, "centre_eV": -2.72, "lower_mark_eV": -6.6, "upper_mark_eV": -0.4}}, "shares_within_0.3_eV_of_the_valence_band_top_percent": {"O 2p": 99, "the rest": 1}, "shares_within_0.3_eV_of_the_conduction_band_bottom_percent": {"Y 4d": 77, "O 2p": 5, "S 3p": 3, "Ca 3d": 3, "the rest": 12}, "shares_of_the_highest_filled_state_percent": {"O 2p": 99, "the rest": 1}, "shares_of_the_lowest_empty_state_percent": {"Y 4d": 19, "S 3p": 1, "O 2p": 1, "the rest": 78}}, "structure": {"cell": {"a": 9.06, "c": 23.423}, "sites": [["Na", "6a", 0, 0, 0.0013], ["Ca", "6a", 0, 0, 0.1459], ["Y", "6a", 0, 0, 0.3501], ["S", "18b", -0.0049, 0.3001, 0.2474], ["O", "18b", -0.0166, 0.2051, 0.1957], ["O", "18b", 0.0078, 0.1859, 0.9176], ["O", "18b", 0.1312, 0.455, 0.9656], ["O", "18b", 0.1519, 0.4668, 0.2464]], "relaxed_in": "r²SCAN", "starting_structure": "a calculated one from the Materials Project"}, "ground_state": {"method": "r²SCAN", "program": "our DFT code", "energy_above_hull_meV_per_atom": 36, "magnetic_order": "none"}, "run_times": {"this_property": ["Our DFT code, r²SCAN single point with density of states, 2 runs (36 atoms, 4×4×4 k-mesh, 8×8×8 k-mesh for the density of states): 2.5 to 3.5 min each on 16 vCPUs (Intel Xeon).", "Of these, the runs added for the analysis of the shells (methods run: r²SCAN) used 55 vCPU-minutes.", "Of these, the runs added for the analysis of the band edges (methods run: r²SCAN) used 40 vCPU-minutes.", "A calculation may also rest on runs that weren't added for it."]}}